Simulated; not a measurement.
{"formula": "Ag4CdSi2S7", "space_group": "Cc", "property": "point defect", "of": {"defect": "Al on Si's site", "site": ["Si", "4a", 0.3457, 0.3276, 0.7883]}, "method": {"name": "HSE06 supercell at one k-point, with the atoms held where r²SCAN left them after a search in PBEsol, and corrected for its size", "program": "VASP 6.6.1, with our DFT code for the band gap and the permittivities, and pydefect 0.10.1 for the correction"}, "notes": ["Charges from +1 to −1 were calculated, in a supercell of 84 atoms whose images lie 10.6 Å apart. There, at one mean-value k-point, away from Γ, VASP relaxed eleven defect structures with PBEsol, and then, with r²SCAN, the best at each charge that the defect held. A relaxation stops, often at its first step in the second functional, once it is predicted to gain under 4 meV more in the first or 8 meV in the second, and that gain is counted. One that runs out of steps may have up to 50 meV left. The size correction (after Kumagai and Oba) uses a static permittivity of 9.4 to 9.5 by axis. Of two sites it is on the one that is lowest at a charge of −1, by 0.31 eV in PBEsol. Its other charges were started only there, and on another site its levels may differ.", "Only the nearest neighbours are listed, so longer bonds may be left out.", "The remaining notes are on the crystal's structure and ground state.", "r²SCAN puts Cu's and Ag's filled d levels too high, so such a compound's gap is typically 0.6 to 1.1 eV too narrow, and can close."], "caution": "Some of these results are doubtful; see the notes after them.", "values": {"host_band_gap_eV": 2.38, "stable_charges": [0, -1], "transition_levels": [{"charges": "0/-1", "above_valence_band_eV": null, "below_conduction_band_eV": null}]}, "structure": {"cell": {"a": 17.219, "b": 6.712, "c": 10.566, "beta": 93.35}, "sites": [["Ag", "4a", 0, 0.1034, 0], ["Ag", "4a", 0.0675, 0.2875, 0.3618], ["Ag", "4a", 0.219, 0.3033, 0.077], ["Ag", "4a", 0.2705, 0.1688, 0.46], ["Cd", "4a", 0.426, 0.1659, 0.1719], ["Si", "4a", 0.1362, 0.1856, 0.7157], ["Si", "4a", 0.3457, 0.3276, 0.7883], ["S", "4a", 0.0475, 0.3237, 0.8185], ["S", "4a", 0.1088, 0.1121, 0.1717], ["S", "4a", 0.1591, 0.3472, 0.5535], ["S", "4a", 0.2416, 0.1769, 0.8528], ["S", "4a", 0.3173, 0.3661, 0.2633], ["S", "4a", 0.3861, 0.1952, 0.6218], ["S", "4a", 0.4312, 0.2795, 0.9381]], "relaxed_in": "r²SCAN", "starting_structure": "a guess, made by putting other elements into another crystal's structure, and relaxing or resizing it with learned potentials"}, "ground_state": {"method": "r²SCAN", "program": "our DFT code", "energy_above_hull_meV_per_atom": 5, "magnetic_order": "none"}, "notes_on_the_results": {"notes": ["VASP then ran HSE06 on three of the defect's structures and on the perfect cell, with the atoms held. Those are the states that were stable in r²SCAN or might become so, and the hybrid hasn't tested any other charge. The valence-band top is the perfect cell's highest level, moved by r²SCAN's step from its k-point to the true top, and the gap of 2.4 eV is HSE06's by our DFT code.", "A carrier is widely spread in the hybrid. In so small a cell its exchange with itself and the size correction then make its level too deep, so that isn't settled. In our tests such acceptors came out 0.15 to 0.35 eV deeper than measured.", "As the Fermi level rises through the gap, the defect's charge goes from 0 to −1. (0/−1) isn't settled, and came out 0.09 eV above the valence-band top and 2.29 eV below the conduction-band bottom. No positive state was found to be stable in the gap (though the crossing (+1/0) lies only 0.32 eV inside the valence band).", "Counting from the valence-band top, the study from r²SCAN's energies, in the same gap, has (0/−1) shallow, about 0.18 eV from the valence-band top by a hydrogen-like model.", "At a charge of −1, it has 4 S at 2.23 to 2.31 Å, where Si had 4 S at 2.12 to 2.20 Å. At a charge of 0, with one unpaired electron and 39% of the atoms' spin on four S and three Ag, it has 4 S at 2.23 to 2.31 Å, where Si had 4 S at 2.12 to 2.20 Å.", "At a charge of 0 a carrier has a wide orbital, which in so small a cell gains up to 0.07 eV too much by exchange with itself, so it may be bound that much less."], "on_the_method": {"known_error": "Only two deep acceptors' levels were checked, which were 0.06 and 0.13 eV deeper than measured."}}, "run_times": {"this_property": ["Our DFT code, r²SCAN single point (28 atoms, 24 k-points): 44 s on 4 vCPUs (AMD EPYC).", "Our DFT code, HSE06 single point with band energies (28 atoms, 30 k-points, bands at 2 k-points): 7.4 min on 32 vCPUs (AMD EPYC).", "Our DFT code, r²SCAN single point with band energies (28 atoms, 36 k-points, bands at 4 k-points): 16 s on 16 vCPUs (AMD EPYC).", "Our DFT code, r²SCAN DFPT Γ-point phonons, permittivity and Born charges with their ground state (28 atoms, 24 k-points, further k-points of its own for the field's response): 5.5 min on 16 vCPUs (AMD EPYC).", "pydefect, finite-size charge corrections, 15 runs: 2 to 3 s each on 4 vCPUs, summing to 33 s.", "Its runs, timed or not, include those on the perfect crystal, and the semilocal search for the defect's structures."]}}